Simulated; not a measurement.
{"formula": "Sc3FePd2", "space_group": "P4/mmm", "property": "Bader charges", "method": {"name": "r²SCAN, with Bader's analysis of the density", "program": "our DFT code", "known_error": "In our tests on over 100 crystals, our DFT code's and VASP's mean charges of an element differed by 0.01 e in the median, and by about 0.3 e at most, in perchlorates, where our DFT code's match a calculation with all the electrons."}, "notes": ["Sites are numbered by element in the order of the structure's list, and are given only where an element's atoms differ by 0.05 e or more.", "A Bader charge is not an oxidation state: in a salt it's usually smaller, and in an alloy it also counts how the atoms share the space.", "Our own script averages the atoms' charges, and gives any maximum of the density on a bond between two like atoms of a non-metal or metalloid to those atoms.", "Electrons between the atoms, as in an electride, count as an atom's unless the density has a maximum there.", "The remaining notes are on the crystal's structure and ground state.", "r²SCAN puts the magnetic metals Cr, Fe and Co too low in energy beside many of their compounds, so one that has been made can seem unstable, most of all where that element is among its competing phases.", "r²SCAN can give a metal moments that are too large, or that the real one lacks, and can choose the wrong order."], "values": {"mean_charges_e": {"Sc": 1.5, "Fe": -1.4, "Pd": -1.55}, "charges_of_unlike_sites_e": {"Sc1": 1.59, "Sc2": 1.45}, "mean_basin_volumes_Å3": {"Sc": 11.1, "Fe": 22.0, "Pd": 24.5}}, "structure": {"cell": {"a": 3.264, "c": 9.772}, "sites": [["Sc", "1a", 0, 0, 0], ["Sc", "2g", 0, 0, 0.3414], ["Fe", "1d", 0.5, 0.5, 0.5], ["Pd", "2h", 0.5, 0.5, 0.1639]], "relaxed_in": "r²SCAN", "starting_structure": "a calculated one from the Alexandria database"}, "ground_state": {"method": "r²SCAN", "program": "our DFT code", "energy_above_hull_meV_per_atom": 68, "magnetic_order": "ferromagnetic"}, "run_times": {"this_property": ["Our DFT code, r²SCAN single point with Bader charges (6 atoms, 968 k-points, spin-polarised): 81 s on 4 vCPUs (AMD EPYC)."]}}